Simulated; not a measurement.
{"formula": "Cu3NbS4", "space_group": "P-43m", "property": "point defect", "of": {"defect": "P on S's site"}, "method": {"name": "r²SCAN supercell at one k-point, searched from several starting structures in PBEsol, corrected for its size, and set against HSE06's band edges", "program": "VASP 6.6.1, with our DFT code for the band edges and the permittivity, and pydefect 0.10.1 for the correction", "known_error": "Twenty-four acceptors' levels were 0.26 eV from measured ones on average, and mostly too deep; formation energies were 0.5 eV off for Schottky and Frenkel pairs, nearly all in halides, and a like calculation of neutral oxygen vacancies was 0.8 eV off."}, "notes": ["Charges from +1 to −1 were calculated, in a supercell of 48 atoms whose images lie 9.5 Å apart. There, at one mean-value k-point, away from Γ, VASP relaxed seven defect structures with PBEsol, and then, with r²SCAN, the best at each charge that the defect held. A relaxation stops, often at its first step in the second functional, once it is predicted to gain under 4 meV more in the first or 8 meV in the second, and that gain is counted. One that runs out of steps may have up to 50 meV left. The size correction (after Kumagai and Oba) uses a static permittivity of 6.4.", "The remaining notes are on the crystal's structure and ground state.", "r²SCAN puts Cu's and Ag's filled d levels too high, so such a compound's gap is typically 0.6 to 1.1 eV too narrow, and can close."], "caution": "Some of these results are doubtful; see the notes after them.", "structure": {"cell": {"a": 5.485}, "sites": [["Cu", "3c", 0, 0.5, 0.5], ["Nb", "1b", 0.5, 0.5, 0.5], ["S", "4e", 0.2568, 0.2568, 0.2568]], "relaxed_in": "r²SCAN", "starting_structure": "a measured one from the Crystallography Open Database"}, "values": {"host_band_gap_eV": 2.63, "stable_charges": [0, -1], "further_charges_may_be_stable": true, "transition_levels": [{"charges": "0/-1", "above_valence_band_eV": null, "below_conduction_band_eV": null}], "formation_energy_with_fermi_level_at_valence_band_top_eV": {"+1": 1.53, "0": null, "-1": 2.46}, "formation_energy_with_fermi_level_in_mid_gap_eV": 1.14, "growth_for_these_energies": {"favours_the_defect": "most", "chemical_potentials_from_elements_at_0_K_eV": {"P": -0.22, "S": -0.76}, "in_equilibrium_with": ["solid Cu₂Nb₃S₆ from our own calculations", "solid Cu₂P from Alexandria", "solid CuP₂ from the Materials Project"]}, "unpaired_electrons": {"0": 1, "-1": 0}}, "ground_state": {"method": "r²SCAN", "program": "our DFT code", "energy_above_hull_meV_per_atom": 0, "magnetic_order": "none"}, "notes_on_the_results": {"notes": ["Aligned by the mean electrostatic potential, HSE06's valence-band top lies 0.63 eV below r²SCAN's, and its conduction-band bottom 0.17 eV above r²SCAN's, whose gap is 1.83 eV with the supercell's settings. Unless it is said below, a deep level stays put while those edges move, so its depth changes by that edge's shift.", "It isn't clear whether one of its orbitals shifts with a band edge from r²SCAN to HSE06, which leaves its donor level (between 2.17 and 2.63 eV below the conduction-band bottom) and its acceptor level (between 0.47 and 1.10 eV above the valence-band top) unsettled.", "At a charge of −1, it has 3 Cu at 2.32 Å and 1 Nb at 2.36 Å, where S had 1 Nb at 2.31 Å and 3 Cu at 2.35 Å. At a charge of 0, with one unpaired electron and 52% of the atoms' spin on three Cu, one P and one S, it has 3 Cu at 2.30 to 2.36 Å and 1 Nb at 2.37 Å, where S had 1 Nb at 2.31 Å and 3 Cu at 2.35 Å.", "At a charge of 0 the defect can capture an electron from the conduction-band bottom, which frees 1.53 eV. Its luminescence isn't settled, since its level (0/−1) turns on whether one of its orbitals moves with a band edge, which is in doubt, so these numbers are only for information. The atoms then move, by 1.0 amu^½ Å in mass-weighted distance, and give 0.05 eV to phonons, so the emission peaks at 1.48 eV. They relax too little within the cell for the phonons' energy to be told from noise, but by a classical estimate the band is 0.12 eV wide at half its height at 300 K. As it came, that energy is 36 meV, for a Huang–Rhys factor of 1.5, which is only for information. The two states' parabolas cross 10.0 eV up, which is the classical barrier to capture without light. Any error in HSE06's gap passes into these energies.", "These numbers aren't settled, and are only for information. With the Fermi level at the valence-band top, the formation energy came out at 1.36 eV at a charge of 0. Counted from the valence-band top, the runs put the level (0/−1) at 1.10 eV.", "With the Fermi level less than 0.17 eV below the conduction-band bottom its energy is below zero, so it would form until it had pushed the Fermi level back.", "At a charge of +1, where it isn't stable, the last carriers may be the band's own, which only so small a cell holds near the defect. Only the nearest neighbours are listed, so longer bonds may be left out. HSE06 often makes so wide a gap too narrow, by a few tenths of an eV or, in the widest, by over 2 eV, so levels may lie further from one edge or both than is given, and one just inside the true gap may be missed. The edges' error also passes into the formation energies of charged states, and of those with a shallow or localised carrier."]}, "run_times": {"this_property": ["Our DFT code, r²SCAN single point (8 atoms, 54 k-points): 7 s on 4 vCPUs (AMD EPYC).", "Our DFT code, HSE06 single point with band energies (8 atoms, 54 k-points, bands at 5 k-points): 41 s on 16 vCPUs (AMD EPYC).", "Our DFT code, r²SCAN single point with band energies (8 atoms, 108 k-points, bands at 4 k-points): 8 s on 4 vCPUs (AMD EPYC).", "Our DFT code, r²SCAN DFPT Γ-point phonons, permittivity and Born charges with their ground state (8 atoms, 5×5×5 k-mesh, further k-points of its own for the field's response): 19 s on 16 vCPUs (AMD EPYC).", "pydefect, finite-size charge corrections, 11 runs: 3 s each on 4 vCPUs (AMD EPYC), summing to 33 s.", "Its runs, timed or not, include those on the perfect crystal, and any on an element, but not those behind its hull of competing phases."]}}